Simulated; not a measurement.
{"formula": "ScNbO4", "space_group": "I4_1/a", "property": "infrared spectrum", "method": {"name": "r²SCAN, from the harmonic vibrations at Γ and the Born charges", "program": "dft", "known_error": "In our tests of r²SCAN on 200 measured infrared and Raman lines of 41 crystals, half of the frequencies were within 1.6% and nine in ten within 7%, soft ones worst, but no intensity was compared with a measurement."}, "notes": ["By symmetry, the optical modes are 3Ag + 5Bg + 5Eg, seen in Raman spectra alone; 4Au + 4Eu, seen in infrared spectra alone; and 3Bu, seen in neither.", "Only a few kinds of bond are examined in naming a mode's motion, so it may also stretch others.", "The lines are at their harmonic, transverse frequencies. Stability away from Γ wasn't calculated. Intensities are areas, averaged over directions and for a mole of the formula as it's written. A relative one has the largest as 100, and is null where symmetry forbids the line. Brackets give the direction of the field that is absorbed. Only the main shares of the kinetic energy are given.", "The remaining notes are on the crystal's structure and ground state.", "In a wide-gap oxide of Ti, V, Nb, Ta, Mo or W, the gap in r²SCAN is typically 0 to 15% below the measured edge of absorption, by our tests."], "values": {"infrared_active_lines": 8, "strongest_line_cm-1": 610, "its_intensity_km_per_mol": 2819, "total_intensity_km_per_mol": 7943, "highest_polar_longitudinal_frequency_cm-1": 831, "lines": [{"frequency_cm-1": 114, "symmetry": "Eu (⊥ c)", "relative_intensity": 27, "raman_active": false, "kinetic_energy": "O 86%", "motion": "bends NbO₄ groups"}, {"frequency_cm-1": 115, "symmetry": "Bg", "relative_intensity": null, "raman_active": true, "kinetic_energy": "Nb 56%, O 32%"}, {"frequency_cm-1": 117, "symmetry": "Au (∥ c)", "relative_intensity": 0, "raman_active": false, "kinetic_energy": "O 42%, Nb 31%, Sc 27%", "motion": "bends NbO₄ groups"}, {"frequency_cm-1": 162, "symmetry": "Eg", "relative_intensity": null, "raman_active": true, "kinetic_energy": "Nb 58%, Sc 32%", "motion": "shifts NbO₄ groups"}, {"frequency_cm-1": 196, "symmetry": "Ag", "relative_intensity": null, "raman_active": true, "kinetic_energy": "O 100%", "motion": "turns NbO₄ groups"}, {"frequency_cm-1": 250, "symmetry": "Bu", "relative_intensity": null, "raman_active": false, "kinetic_energy": "O 100%", "motion": "turns NbO₄ groups"}, {"frequency_cm-1": 253, "symmetry": "Eg", "relative_intensity": null, "raman_active": true, "kinetic_energy": "Sc 60%, O 21%, Nb 19%"}, {"frequency_cm-1": 255, "symmetry": "Au (∥ c)", "relative_intensity": 24, "raman_active": false, "kinetic_energy": "Sc 51%, O 49%", "motion": "stretches Sc–O"}, {"frequency_cm-1": 258, "symmetry": "Eu (⊥ c)", "relative_intensity": 31, "raman_active": false, "kinetic_energy": "Sc 67%, Nb 17%, O 16%", "motion": "stretches Sc–O"}, {"frequency_cm-1": 261, "symmetry": "Bg", "relative_intensity": null, "raman_active": true, "kinetic_energy": "Sc 80%, O 19%", "motion": "stretches Sc–O"}, {"frequency_cm-1": 323, "symmetry": "Ag", "relative_intensity": null, "raman_active": true, "kinetic_energy": "O 100%", "motion": "bends NbO₄ groups"}, {"frequency_cm-1": 326, "symmetry": "Bg", "relative_intensity": null, "raman_active": true, "kinetic_energy": "O 70%, Nb 26%", "motion": "stretches Sc–O"}, {"frequency_cm-1": 363, "symmetry": "Eu (⊥ c)", "relative_intensity": 51, "raman_active": false, "kinetic_energy": "O 90%", "motion": "turns NbO₄ groups"}, {"frequency_cm-1": 404, "symmetry": "Eg", "relative_intensity": null, "raman_active": true, "kinetic_energy": "O 83%", "motion": "turns NbO₄ groups"}, {"frequency_cm-1": 441, "symmetry": "Eg", "relative_intensity": null, "raman_active": true, "kinetic_energy": "O 97%", "motion": "bends NbO₄ groups"}, {"frequency_cm-1": 449, "symmetry": "Au (∥ c)", "relative_intensity": 27, "raman_active": false, "kinetic_energy": "O 84%, Nb 16%", "motion": "bends NbO₄ groups"}, {"frequency_cm-1": 499, "symmetry": "Bg", "relative_intensity": null, "raman_active": true, "kinetic_energy": "O 98%", "motion": "bends NbO₄ groups"}, {"frequency_cm-1": 570, "symmetry": "Bu", "relative_intensity": null, "raman_active": false, "kinetic_energy": "O 100%", "motion": "bends NbO₄ groups"}, {"frequency_cm-1": 610, "symmetry": "Eu (⊥ c)", "relative_intensity": 100, "raman_active": false, "kinetic_energy": "O 76%, Nb 22%", "motion": "stretches Nb–O antisymmetrically"}, {"frequency_cm-1": 629, "symmetry": "Au (∥ c)", "relative_intensity": 21, "raman_active": false, "kinetic_energy": "O 94%", "motion": "stretches Nb–O antisymmetrically"}, {"frequency_cm-1": 707, "symmetry": "Eg", "relative_intensity": null, "raman_active": true, "kinetic_energy": "O 89%", "motion": "stretches Nb–O antisymmetrically"}, {"frequency_cm-1": 728, "symmetry": "Bg", "relative_intensity": null, "raman_active": true, "kinetic_energy": "O 82%", "motion": "stretches Nb–O antisymmetrically"}, {"frequency_cm-1": 789, "symmetry": "Ag", "relative_intensity": null, "raman_active": true, "kinetic_energy": "O 100%", "motion": "stretches Nb–O symmetrically"}, {"frequency_cm-1": 792, "symmetry": "Bu", "relative_intensity": null, "raman_active": false, "kinetic_energy": "O 100%", "motion": "stretches Nb–O symmetrically"}]}, "structure": {"origin_choice": 2, "cell": {"a": 4.997, "c": 10.503}, "sites": [["Sc", "4a", 0, 0.25, 0.125], ["Nb", "4b", 0, 0.25, 0.625], ["O", "16f", 0.2002, 0.0056, 0.2838]], "relaxed_in": "r²SCAN", "starting_structure": "a guess, made by putting other elements into another crystal's structure, and relaxing or resizing it with learned potentials"}, "ground_state": {"method": "r²SCAN", "program": "dft", "energy_above_hull_meV_per_atom": 30, "magnetic_order": "none"}, "notes_on_the_results": {"notes": ["The Born charges, as means over directions and each element's atoms, are 4.37 for Sc, 5.87 for Nb and −2.56 for O. A line's dipole needn't follow from the mean Born charges, since their principal values run from −4.04 to −1.69 for O.", "The remaining notes are on the crystal's structure and ground state.", "The crystal lies 30 meV per atom above another structure of this formula, one from the Materials Project in space group P2/c."]}, "run_times": {"this_property": ["r²SCAN DFPT Γ-point phonons, permittivity and Born charges with their ground state (12 atoms, 75 k-points, further k-points of its own for the field's response): 22 s on 16 vCPUs (AMD EPYC)."]}}